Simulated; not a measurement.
{"formula": "C22H20N6O10Zn", "space_group": "P-1", "property": "electric field gradients and quadrupole couplings", "method": {"name": "r²SCAN+rVV10", "program": "dft", "known_error": "In our tests on 74 crystals, 83 quadrupole couplings of various elements lay typically 10% from the measured ones, and within 25% four times in five, though small ones can be far off."}, "notes": ["The gradients are for atoms at rest. Vzz is the tensor's principal value of largest size. A coupling is the size of eQVzz/h, for the isotope's tabulated quadrupole moment Q (Stone, IAEA, INDC(NDS)-0833, 2021). A site's number counts its element's sites in the structure's order.", "Our tests had no ²H, and no ¹⁴N in a molecule. Where water or a CH₃, NH₃ or NH₄ group turns, a measured coupling is an average, and can be far smaller.", "The remaining notes are on the crystal's structure and ground state.", "In a crystal of molecules, the gap in r²SCAN+rVV10 was typically 35 to 45% narrower than by G₀W₀ in our tests."], "caution": "Some of these results are doubtful; see the notes after them.", "structure": {"cell": {"a": 4.942, "b": 6.467, "c": 18.606, "alpha": 93.73, "beta": 97.87, "gamma": 110.58}, "sites": [["Zn", "1a", 0, 0, 0], ["C", "2i", 0.0285, 0.6679, 0.6068], ["C", "2i", 0.0244, 0.6263, 0.9106], ["C", "2i", 0.0187, 0.9628, 0.6804], ["C", "2i", 0.1657, 0.99, 0.3731], ["C", "2i", 0.1539, 0.2959, 0.4503], ["C", "2i", 0.1875, 0.2974, 0.1329], ["C", "2i", 0.2547, 0.1201, 0.4413], ["C", "2i", 0.3462, 0.3652, 0.2034], ["C", "2i", 0.3689, 0.5396, 0.2613], ["C", "2i", 0.4349, 0.0854, 0.1534], ["C", "2i", 0.4389, 0.0778, 0.5019], ["O", "2i", 0.0822, 0.4668, 0.8827], ["O", "2i", 0.1382, 0.7297, 0.9737], ["O", "2i", 0.2137, 0.6655, 0.2449], ["O", "2i", 0.3365, 0.2102, 0.9478], ["O", "2i", 0.477, 0.4334, 0.6794], ["N", "2i", 0.1169, 0.7963, 0.6712], ["N", "2i", 0.2466, 0.1229, 0.1029], ["N", "2i", 0.4994, 0.2275, 0.2145], ["H", "2i", 0.111, 0.5336, 0.6024], ["H", "2i", 0.0923, 0.0637, 0.7333], ["H", "2i", 0.0914, 0.6159, 0.1934], ["H", "2i", 0.2349, 0.8524, 0.361], ["H", "2i", 0.2178, 0.4022, 0.502], ["H", "2i", 0.2796, 0.3318, 0.9303], ["H", "2i", 0.3509, 0.7691, 0.7369], ["H", "2i", 0.4733, 0.1815, 0.5533], ["H", "2i", 0.5329, 0.2681, 0.9779], ["H", "2i", 0.5286, 0.9596, 0.1455]], "relaxed_in": "r²SCAN+rVV10", "starting_structure": "a measured one from the Crystallography Open Database"}, "values": {"sites": {"Zn": {"Vzz_1e21_V_per_m2": -5.52, "asymmetry": 0.32, "isotope": "67Zn", "quadrupole_coupling_size_MHz": 16.3, "highest_NQR_line_MHz": 4.79}, "C1": {"Vzz_1e21_V_per_m2": 3.07, "asymmetry": 0.71}, "C2": {"Vzz_1e21_V_per_m2": 3.44, "asymmetry": 0.26}, "C3": {"Vzz_1e21_V_per_m2": 2.96, "asymmetry": 0.66}, "C4": {"Vzz_1e21_V_per_m2": 3.02, "asymmetry": 0.11}, "C5": {"Vzz_1e21_V_per_m2": 2.68, "asymmetry": 0.23}, "C6": {"Vzz_1e21_V_per_m2": -1.46, "asymmetry": 0.22}, "C7": {"Vzz_1e21_V_per_m2": 3.54, "asymmetry": 0.21}, "C8": {"Vzz_1e21_V_per_m2": -1.72, "asymmetry": 0.39}, "C9": {"Vzz_1e21_V_per_m2": 3.0, "asymmetry": 0.82}, "C10": {"Vzz_1e21_V_per_m2": -2.35, "asymmetry": 0.41}, "C11": {"Vzz_1e21_V_per_m2": 2.95, "asymmetry": 0.46}, "O1": {"Vzz_1e21_V_per_m2": -10.4, "asymmetry": 0.91, "isotope": "17O", "quadrupole_coupling_size_MHz": 6.45, "highest_NQR_line_MHz": 1.73}, "O2": {"Vzz_1e21_V_per_m2": -10.3, "asymmetry": 0.93, "isotope": "17O", "quadrupole_coupling_size_MHz": 6.37, "highest_NQR_line_MHz": 1.7}, "O3": {"Vzz_1e21_V_per_m2": 12.4, "asymmetry": 0.17, "isotope": "17O", "quadrupole_coupling_size_MHz": 7.65, "highest_NQR_line_MHz": 2.28}, "O4": {"Vzz_1e21_V_per_m2": -12.1, "asymmetry": 0.84, "isotope": "17O", "quadrupole_coupling_size_MHz": 7.51, "highest_NQR_line_MHz": 2.04}, "O5": {"Vzz_1e21_V_per_m2": -14.6, "asymmetry": 0.09, "isotope": "17O", "quadrupole_coupling_size_MHz": 9.06, "highest_NQR_line_MHz": 2.71}, "N1": {"Vzz_1e21_V_per_m2": -8.0, "asymmetry": 0.19, "Vzz_axis": "at 59° to its shortest bond (to C)", "isotope": "14N", "quadrupole_coupling_size_MHz": 3.95, "highest_NQR_line_MHz": 3.15}, "N2": {"Vzz_1e21_V_per_m2": -5.51, "asymmetry": 0.34, "Vzz_axis": "at 51° to its shortest bond (to C)", "isotope": "14N", "quadrupole_coupling_size_MHz": 2.73, "highest_NQR_line_MHz": 2.28}, "N3": {"Vzz_1e21_V_per_m2": 3.33, "asymmetry": 0.17, "Vzz_axis": "at 85° to the line to its nearest atom, an H", "isotope": "14N", "quadrupole_coupling_size_MHz": 1.65, "highest_NQR_line_MHz": 1.3}, "H1": {"Vzz_1e21_V_per_m2": 2.78, "asymmetry": 0.06, "isotope": "2H", "quadrupole_coupling_size_MHz": 0.192, "highest_NQR_line_MHz": 0.147}, "H2": {"Vzz_1e21_V_per_m2": 2.84, "asymmetry": 0.07, "isotope": "2H", "quadrupole_coupling_size_MHz": 0.196, "highest_NQR_line_MHz": 0.151}, "H3": {"Vzz_1e21_V_per_m2": 1.91, "asymmetry": 0.25, "isotope": "2H", "quadrupole_coupling_size_MHz": 0.132, "highest_NQR_line_MHz": 0.107}, "H4": {"Vzz_1e21_V_per_m2": 2.84, "asymmetry": 0.06, "isotope": "2H", "quadrupole_coupling_size_MHz": 0.196, "highest_NQR_line_MHz": 0.15}, "H5": {"Vzz_1e21_V_per_m2": 2.88, "asymmetry": 0.07, "isotope": "2H", "quadrupole_coupling_size_MHz": 0.199, "highest_NQR_line_MHz": 0.152}, "H6": {"Vzz_1e21_V_per_m2": 3.28, "asymmetry": 0.11, "isotope": "2H", "quadrupole_coupling_size_MHz": 0.227, "highest_NQR_line_MHz": 0.176}, "H7": {"Vzz_1e21_V_per_m2": 1.42, "asymmetry": 0.25, "isotope": "2H", "quadrupole_coupling_size_MHz": 0.098, "highest_NQR_line_MHz": 0.08}, "H8": {"Vzz_1e21_V_per_m2": 2.72, "asymmetry": 0.08, "isotope": "2H", "quadrupole_coupling_size_MHz": 0.188, "highest_NQR_line_MHz": 0.145}, "H9": {"Vzz_1e21_V_per_m2": 3.34, "asymmetry": 0.1, "isotope": "2H", "quadrupole_coupling_size_MHz": 0.231, "highest_NQR_line_MHz": 0.179}, "H10": {"Vzz_1e21_V_per_m2": 2.78, "asymmetry": 0.09, "isotope": "2H", "quadrupole_coupling_size_MHz": 0.192, "highest_NQR_line_MHz": 0.148}}}, "ground_state": {"method": "r²SCAN+rVV10", "program": "dft", "energy_above_hull_meV_per_atom": 176, "magnetic_order": "none"}, "notes_on_the_results": {"notes": ["By Löwdin's projections, N1's p orbital along the axis of Vzz holds 1.54 electrons, and the two across it 1.18 each on average; N2's p orbital along the axis of Vzz holds 1.56 electrons, and the two across it 1.22 each on average; N3's p orbital along the axis of Vzz holds 1.17 electrons, and the two across it 1.38 each on average. These counts move charge from anions to cations, so they compare only between sites with like neighbours, and to about 0.03 electron. In our tests such counts followed large changes of a gradient, but not always those of about 10%.", "Where the asymmetry is near 1, Vzz's sign and axis say little.", "The remaining notes are on the crystal's structure and ground state.", "Its volume ends 6% smaller than in the measured structure from which it began. The calculation leaves out thermal and zero-point expansion."]}, "run_times": {"this_property": ["r²SCAN+rVV10 single point with electric field gradients (59 atoms, 70 k-points): 37 s on 16 vCPUs (Intel Xeon).", "r²SCAN+rVV10 single point (59 atoms, 70 k-points): 83 s on 16 vCPUs (Intel Xeon).", "Together these used 32 vCPU-minutes."]}}